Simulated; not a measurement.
{"formula": "ScNi6Cu6", "space_group": "Immm", "property": "orbital make-up of the electronic states", "method": {"name": "r²SCAN, with Löwdin's projections of the states", "program": "our DFT code", "known_error": "In our tests on 61 crystals, our DFT code and VASP agreed within 0.05 eV on a centre and 1 point on a share nine times in ten, but another choice of orbitals often changes a share by 10 to 60% of itself, and typically moves a centre by 0.1 eV, or by 0.3 for an early metal's d and 0.7 for a metal's p."}, "notes": ["Our DFT code projects the states on free atoms' orbitals, made orthogonal by Löwdin's method, and our own script averages over energy, so counts and shares are approximate.", "A shell's centre is the mean energy of the middle 80% of its filled states, over all its element's atoms, and its marks are the means around their 10% and 90% points. Its count includes its share of the bonds, so a formally empty shell has one too.", "Energies are from the Fermi level, and states are counted down to −12 eV, or −17 for Sc 3d. A shell may have gaps between its marks, so its centre is a mean and needn't be a level. Weight in a distant band can pull a mark far out, and the centre too.", "Densities of states are of both spins, and are converged to about 5%, except beside narrow peaks and in dips. Those at the Fermi level are averaged over about 0.1 eV, so beside a steep edge they take in its tail.", "The rest of the states lies in shells that aren't named, such as most elements' outer s, or in no orbital, as between the atoms. Most metals' empty p shells aren't projected on, so their neighbours' counts and shares take in part of that weight.", "The d shell of Sc is wide enough to take in part of the neighbours' states, so its weight in the filled states and at the Fermi level can be too high."], "values": {"filled_shells": {"Sc 3d": {"electrons_per_atom": 1.8, "centre_eV": -2.67, "lower_mark_eV": -5.0, "upper_mark_eV": -0.7}, "Ni 3d": {"electrons_per_atom": 8.9, "centre_eV": -1.8, "lower_mark_eV": -3.9, "upper_mark_eV": -0.5}, "Cu 3d": {"electrons_per_atom": 9.8, "centre_eV": -3.03, "lower_mark_eV": -4.4, "upper_mark_eV": -1.4}}, "states_at_the_fermi_level_per_eV_per_atom": 0.6, "mean_states_per_eV_per_atom_in_ranges_from_the_fermi_level": {"−1.5 to 0 eV": 1.72, "−0.3 to 0 eV": 0.76, "0 to 0.3 eV": 0.55, "0 to 1.5 eV": 0.53}, "shares_at_the_fermi_level_percent": {"Ni 3d": 66, "Cu 3d": 10, "Sc 3d": 4, "the rest": 20}, "states_at_the_fermi_level_per_eV_per_atom_of_its_element": {"Sc 3d": 0.33, "Ni 3d": 0.85, "Cu 3d": 0.13}}, "structure": {"cell": {"a": 4.646, "b": 8.154, "c": 8.158}, "sites": [["Sc", "2a", 0, 0, 0], ["Ni", "4j", 0.5, 0, 0.2181], ["Ni", "8k", 0.25, 0.25, 0.25], ["Cu", "4g", 0, 0.3527, 0], ["Cu", "4h", 0, 0.2867, 0.5], ["Cu", "4i", 0, 0, 0.3492]], "relaxed_in": "r²SCAN", "starting_structure": "a calculated one from the Alexandria database"}, "ground_state": {"method": "r²SCAN", "program": "our DFT code", "energy_above_hull_meV_per_atom": 63, "magnetic_order": "none"}, "notes_on_the_results": {"notes": ["Within 1.5 eV of the Fermi level the density of states, per eV and atom and averaged over about 0.1 eV, is highest (2.22) at −0.90 eV. Within 1.5 eV of the Fermi level it is lowest (0.37) at +1.05 eV."]}, "run_times": {"this_property": ["Our DFT code, r²SCAN single point with density of states (13 atoms, 9×9×9 k-mesh, 16×16×16 k-mesh for the density of states): 62 s on 16 vCPUs (AMD EPYC)."]}}